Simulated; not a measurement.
{"formula": "Rb2O", "space_group": "Fm-3m", "property": "relaxed structure and ground state", "method": {"name": "PBE", "program": "dft", "in_general": "The crystal is relaxed with density functional theory in a plane-wave PAW code, using PBE, a GGA functional, with spin. DFT starts from a learned potential's guess (PET-MAD or PET-OMat) where that lies near the starting structure, and from the starting structure too where the guess goes far. A few collinear magnetic orders are tried wherever a moment survives, and the relaxation keeps the starting symmetry unless such an order lowers it. All this is at 0 K, for perfectly ordered crystals, without zero-point energy, spin–orbit coupling, a Hubbard U or long-range dispersion forces."}, "structure": {"cell": {"a": 6.872}, "sites": [["Rb", "8c", 0.25, 0.25, 0.25], ["O", "4a", 0, 0, 0]], "relaxed_in": "PBE", "starting_structure": "a measured one from the Crystallography Open Database", "before_relaxation": {"space_group": "Fm-3m", "cell": {"a": 6.74}, "sites": [["Rb", "8c", 0.25, 0.25, 0.25], ["O", "4a", 0, 0, 0]]}}, "values": {"volume_Å3_per_atom": 27.04, "density_g_per_cm3": 3.83, "formation_energy_eV_per_atom": -0.894, "band_gap_eV": 1.32, "least_direct_gap_eV": 1.9, "magnetic_order": "none"}, "measured": ["Measured at an unlisted temperature: a = 6.740 Å (Wyckoff, Crystal Structures, volume 1, 1963; COD 9009067). The relaxed volume is 6.0% larger."], "notes_on_the_results": {"notes": ["Relaxed Rb₂O: space group Fm-3m, 3 atoms in the primitive cell, 27.04 Å³ per atom, 3.83 g/cm³", "Neighbours: Rb has 4 O at 2.98 Å [RbO₄ tetrahedron]. O has 8 Rb at 2.98 Å [ORb₈ cube]. The shortest Rb–Rb distance is 3.44 Å.", "Formation energy: −0.894 eV per atom, from bcc Rb (space group Im-3m) and O₂ molecules.", "Magnetism: no moments survive from a start with parallel spins.", "Band gap (PBE): 1.32 eV, indirect, from X to Γ. The least direct gap is 1.90 eV, at Γ."]}, "run_times": {"this_calculation": ["PBE single point, 2 runs (3 atoms): 3 s (5×5×5 k-mesh, spin-polarised) and 3 s (8×8×8 k-mesh) on 4 vCPUs (AMD EPYC).", "PBE relaxation (3 atoms, 5×5×5 k-mesh, 5 steps): 3 s on 4 vCPUs (AMD EPYC).", "PBE single point with band energies, 2 runs (3 atoms, 5×5×5 k-mesh): 2 s (bands at 11 k-points) and 3 s (bands at 47 k-points) on 4 vCPUs (AMD EPYC).", "Together these used 56 vCPU-seconds."]}}